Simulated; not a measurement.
{"formula": "MnFeB2", "space_group": "Amm2", "property": "phonon spectrum", "method": {"name": "harmonic phonons by finite displacements in r²SCAN", "program": "The DFT code for the forces and phonopy 4.13 for the interpolation, with our own scripts for the force constants and sums", "known_error": "In our tests on crystals that r²SCAN makes magnetic metals, the highest optical frequency at Γ, without any longitudinal shift, was typically 4% from the measured one and at worst 19% (12 crystals), but it gave a stable ferromagnet (hcp Co) a large imaginary mode in two programs."}, "notes": ["The force constants are from frozen waves at 21 distinct wavevectors, on a superlattice that is at least 11 Å across.", "The electrons are smeared by 0.15 eV, which weakens any anomaly that comes from the Fermi surface.", "The sums over the modes are given whether or not the crystal survives to each temperature, and leave out anharmonicity, thermal expansion, the electrons' part and the spins' part.", "The k-points can move a metal's low modes far: in our tests a denser mesh raised one by half in one metal, and made a large imaginary one real in another.", "An instability that the Fermi surface causes between the calculated wavevectors could be missed, as could a weak one to a uniform strain.", "The Debye temperature is that of a Debye spectrum with the same mean frequency, and can lie far from the usual one, which rests on the sound waves.", "The dispersion's lines are in the reciprocal axes of the conventional cell, and run from Γ up to the wave that doubles the primitive cell. A point with * is interpolated, which is least sure for the lowest branches, and can make a real mode imaginary.", "Wavevectors q are in the reciprocal axes of the conventional cell.", "The remaining notes are on the crystal's structure and ground state.", "r²SCAN can give a metal moments that are too large, or that the real one lacks, and can choose the wrong order."], "structure": {"cell": {"a": 2.928, "b": 2.962, "c": 7.656}, "sites": [["Mn", "2a", 0, 0, 0], ["Fe", "2b", 0.5, 0, 0.295], ["B", "2a", 0, 0, 0.7144], ["B", "2b", 0.5, 0, 0.5823]], "relaxed_in": "r²SCAN", "starting_structure": "a calculated one, made by putting other elements into a structure from the Materials Project or the Crystallography Open Database and relaxing it with the learned potential PET-OMat"}, "values": {"has_imaginary_modes": false, "highest_frequency_cm-1": 807, "optical_frequencies_at_gamma_cm-1": [235, 279, 329, 481, 532, 539, 547, 671, 792], "frequencies_at_zone_boundary_cm-1": {"q = (0, 0, 1)": [191, 192, 201, 206, 269, 302, 461, 492, 523, 540, 656, 787], "q = (0, 1/2, 1/2)": [218, 235, 247, 250, 273, 301, 456, 505, 560, 597, 640, 788], "q = (1/2, 0, 0)": [230, 244, 258, 258, 280, 281, 505, 528, 543, 547, 767, 775], "q = (1/2, 1/2, 1/2)": [242, 251, 274, 277, 278, 289, 490, 527, 560, 588, 745, 768], "q = (1/2, 0, 1)": [244, 246, 250, 256, 308, 315, 516, 519, 543, 544, 756, 768]}, "dispersion_cm-1": {"(ζ, 0, 0)": {"ζ = 0": [0, 0, 0, 235, 279, 329, 481, 532, 539, 547, 671, 792], "ζ = 1/8*": [75, 77, 116, 247, 275, 324, 492, 532, 538, 547, 665, 797], "ζ = 1/4": [146, 147, 201, 266, 269, 311, 500, 534, 548, 548, 670, 804], "ζ = 3/8*": [201, 211, 254, 256, 283, 290, 501, 530, 547, 549, 718, 800], "ζ = 1/2": [230, 244, 258, 258, 280, 281, 505, 528, 543, 547, 767, 775]}, "(0, ζ, 0)": {"ζ = 0": [0, 0, 0, 235, 279, 329, 481, 532, 539, 547, 671, 792], "ζ = 1/4*": [144, 147, 191, 251, 272, 313, 472, 518, 552, 572, 656, 795], "ζ = 1/2": [219, 240, 246, 254, 264, 310, 459, 509, 549, 601, 642, 789], "ζ = 3/4*": [206, 213, 217, 222, 290, 298, 462, 496, 541, 573, 654, 788], "ζ = 1": [191, 192, 201, 206, 269, 302, 461, 492, 523, 540, 656, 787]}, "(0, 0, ζ)": {"ζ = 0": [0, 0, 0, 235, 279, 329, 481, 532, 539, 547, 671, 792], "ζ = 1/4*": [58, 59, 93, 234, 272, 325, 478, 530, 536, 545, 671, 791], "ζ = 1/2": [113, 114, 175, 229, 253, 319, 471, 519, 530, 542, 668, 789], "ζ = 3/4*": [160, 161, 218, 229, 238, 311, 464, 502, 525, 540, 660, 788], "ζ = 1": [191, 192, 201, 206, 269, 302, 461, 492, 523, 540, 656, 787]}}, "density_of_states": {"bin_width_cm-1": 50, "percent_of_modes": [0, 0, 2, 4, 16, 24, 4, 0, 0, 7, 16, 11, 1, 5, 2, 8, 1]}, "mean_frequency_cm-1": 424, "mean_frequency_by_element_cm-1": {"Mn": 268, "Fe": 254, "B": 588}, "debye_temperature_of_the_mean_frequency_K": 814, "widest_gap_cm-1": 127, "branch_groups": [{"branches": 6, "range_cm-1": [0, 329], "kinetic_energy_percent": {"Fe": 48, "Mn": 48}}, {"branches": 4, "range_cm-1": [456, 601], "kinetic_energy_percent": {"B": 94}}, {"branches": 2, "range_cm-1": [640, 807], "kinetic_energy_percent": {"B": 99}}], "zero_point_energy_meV_per_atom": 78.9, "vibrational_free_energy_meV_per_atom": {"50 K": 79, "100 K": 78, "200 K": 73, "298 K": 62, "600 K": -7, "1000 K": -152}, "vibrational_entropy_J_per_K_mol_atoms": {"50 K": 0.2, "100 K": 2.0, "200 K": 8.1, "298 K": 14.3, "600 K": 28.6, "1000 K": 40.5}, "isochoric_heat_capacity_J_per_K_mol_atoms": {"50 K": 0.8, "100 K": 5.1, "200 K": 13.0, "298 K": 17.6, "600 K": 22.6, "1000 K": 24.0}, "isochoric_specific_heat_at_298_K_J_per_g_K": 0.531, "mean_on_site_force_constant_N_per_m": {"Mn": 253, "Fe": 228, "B": 230}, "rms_displacement_along_one_axis_at_298_K_Å": {"Mn": 0.051, "Fe": 0.053, "B": 0.062}, "rms_displacement_along_one_axis_at_0_K_Å": {"Mn": 0.035, "Fe": 0.036, "B": 0.054}, "rms_displacement_by_axis_at_298_K_Å": {"Mn": {"a": 0.053, "b": 0.052, "c": 0.049}, "Fe": {"a": 0.054, "b": 0.055, "c": 0.05}, "B": {"a": 0.058, "b": 0.065, "c": 0.064}}}, "ground_state": {"method": "r²SCAN", "program": "dft", "energy_above_hull_meV_per_atom": 0, "magnetic_order": "ferromagnetic"}, "notes_on_the_results": {"notes": ["The zone's boundary is listed only where a wave doubles the cell. The softest mode there has 56% of its kinetic energy on Fe, 32% on Mn and 12% on B, and moves the atoms mostly along a. Fe moves furthest.", "The forces are those of its calculated ferromagnetic order at 0 K."]}, "run_times": {"this_property": ["r²SCAN single point (4 atoms, 4,608 k-points, spin-polarised): 51 s on 4 vCPUs (Intel Xeon).", "r²SCAN single point, 131 runs (spin-polarised): from 21 s (4 atoms, 4,608 k-points) to 5.4 min (16 atoms, 1,152 k-points) on 16 vCPUs, summing to 3.7 h.", "phonopy, phonon spectrum and thermal properties from given force constants (4 atoms): 3 s on 4 vCPUs (Intel Xeon).", "phonopy, phonon density of states from given force constants (4 atoms): 2 s on 4 vCPUs (Intel Xeon).", "phonopy, phonon dispersion from given force constants (4 atoms): 1 s on 4 vCPUs (Intel Xeon).", "Together these used 58 vCPU-hours."]}}